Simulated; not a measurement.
{"formula": "SrAg2InF8", "space_group": "P-1", "property": "lattice thermal conductivity", "of": {"temperature_K": 300}, "method": {"name": "harmonic phonons by finite displacements in r²SCAN", "program": "Our DFT code for the forces and phonopy 4.13 for the interpolation, with our own scripts for the force constants and sums", "known_error": "In our tests of r²SCAN, 11 of 136 crystals with a measured structure had an imaginary mode, and in 7 crystals whose lowest mode was at 20i to 73i cm⁻¹, VASP's lay within 9 cm⁻¹ of it."}, "notes": ["The electrons are smeared by 0.15 eV, which weakens any anomaly that comes from the Fermi surface.", "The k-points can move a metal's low modes far: in our tests a denser mesh raised one by half in one metal, and made a large imaginary one real in another.", "The spectrum is that of this magnetic state, and weak moments that the real metal lacks could hide an instability.", "Wavevectors q are in the reciprocal axes of the conventional cell.", "The remaining notes are on the crystal's structure and ground state.", "r²SCAN can choose the wrong magnetic order, or give one to a crystal that really has none."], "caution": "Some of these results are doubtful; see the notes after them.", "values": {"conductivity_W_per_m_K": null}, "structure": {"cell": {"a": 4.141, "b": 5.489, "c": 7.517, "alpha": 92.87, "beta": 89.76, "gamma": 93.33}, "sites": [["Ag", "2i", 0.488, 0.4968, 0.745], ["Sr", "1a", 0, 0, 0], ["In", "1b", 0, 0, 0.5], ["F", "2i", 0.05, 0.768, 0.2709], ["F", "2i", 0.0448, 0.7641, 0.7097], ["F", "2i", 0.4474, 0.2256, 0.5114], ["F", "2i", 0.5019, 0.2602, 0.0127]], "relaxed_in": "r²SCAN", "starting_structure": "a calculated one from the Alexandria database"}, "ground_state": {"method": "r²SCAN", "program": "our DFT code", "energy_above_hull_meV_per_atom": 52, "magnetic_order": "ferromagnetic", "kind_of_order_is_decided_in_this_method": false}, "notes_on_the_results": {"notes": ["No conductivity was calculated, since the Boltzmann equation needs every phonon to be real.", "The imaginary modes weren't calculated again with more k-points, although too few can make one where the bands are steep.", "There are imaginary modes at 8 of the 8 wavevectors that were calculated. The lowest calculated mode is 85i cm⁻¹ at q = (1/2, 1/2, 0). It has 95% of its kinetic energy on F. F moves furthest. So in r²SCAN the crystal would distort at 0 K, but that functional can invent such a mode in a magnetic metal. In our test it gave a stable ferromagnet (hcp Co) a mode of about 250i cm⁻¹ in two codes, where PBEsol has a real one at 266 cm⁻¹.", "The remaining notes are on the crystal's structure and ground state.", "The magnetic order is undecided, since the lowest states are too close to rank with confidence.", "Without a U, the gap in r²SCAN of a compound with moments on an open d shell can be several times too narrow."]}, "run_times": {"this_property": ["Our DFT code, r²SCAN single point, 180 runs (spin-polarised): from 32 s (12 atoms, 384 k-points) to 2.2 min (24 atoms, 192 k-points) on 16 vCPUs (AMD EPYC), summing to 3.8 h.", "phonopy, phonon spectrum and thermal properties from given force constants (12 atoms): 2 s on 4 vCPUs (Intel Xeon).", "phonopy, phonon density of states from given force constants (12 atoms): 2 s on 4 vCPUs (Intel Xeon).", "Together these used 61 vCPU-hours."]}}